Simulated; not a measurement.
{"formula": "MnNiZn2", "space_group": "Fm-3m", "property": "magnetic ground state among collinear orders", "method": {"name": "r²SCAN", "program": "dft", "known_error": "On metals of V to Ni other than oxides and halides in our tests, it told rightly whether a magnet has a net moment or is an antiferromagnet in 82 of 96, made strong magnets' net moments 14% too large on average, and gave moments to 13 of 22 that have no magnetic order. Its competing phases and elements may have used any of our builds. Put on one zero, their energies agreed within 0.13 meV per atom in nine of ten, but about one magnetic run in fifty ended in another state."}, "notes": ["The moments are spins alone, and a site's is that within a sphere whose radius is about 0.4 of its atom's shortest bond.", "The polarisation is averaged over about 0.1 eV.", "Moments that are too large can reverse the polarisation's sign, as they do in iron.", "In our tests r²SCAN made most magnetic metals' net moments too large, a few by over half. A weak moment can be several times too large, and even a large one may not be real."], "caution": "Some of these results are doubtful; see the notes after them.", "values": {"magnetic_order": "ferromagnetic", "kind_of_order_is_decided_in_this_method": true, "net_moment_μB_per_formula_unit": 3.81, "magnetisation_T": 0.87, "site_moments_μB": {"Mn": 3.69, "Ni": 0.25, "Zn": -0.04}, "spin_polarisation_at_fermi_level_percent": 3, "list_of_orders": [{"order": "parallel spins", "energy_meV_per_magnetic_atom": 0}, {"order": "spins opposed in 1/4 of the Mn–Mn pairs at 4.15 Å and half at 5.87 Å", "energy_meV_per_magnetic_atom": 69}, {"order": "spins opposed in half of the Mn–Mn pairs at 4.15 Å and all at 5.87 Å", "energy_meV_per_magnetic_atom": 159}, {"order": "spins opposed in 2/3 of the Mn–Mn pairs at 4.15 Å and 1/3 at 5.87 Å", "energy_meV_per_magnetic_atom": 180}]}, "structure": {"cell": {"a": 5.876}, "sites": [["Mn", "4a", 0, 0, 0], ["Ni", "4b", 0.5, 0.5, 0.5], ["Zn", "8c", 0.25, 0.25, 0.25]], "relaxed_in": "r²SCAN", "starting_structure": "a calculated one from the Open Quantum Materials Database"}, "ground_state": {"method": "r²SCAN", "program": "dft", "energy_above_hull_meV_per_atom": 24}, "notes_on_the_results": {"notes": ["By their coarse meshes of k-points, the list's energies can be several meV off.", "This is the lowest state found from five collinear starts. The list's distances and energies, per Mn, are from rougher runs with fewer k-points, on the structure relaxed from parallel spins. With the two compared states relaxed and with the full k-points, the best other state of short period (spins opposed in half of the pairs at 4.15 Å and all at 5.87 Å) lies 160 meV per Mn higher. An order that turns over less often, as with two layers up and two down, or unevenly, as with one spin in four, lies closer to parallel spins, at +69 meV per Mn with the full k-points, but isn't counted as the best other state. The list leaves out further states, from +212 up."]}}